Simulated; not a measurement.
{"material": "amorphous Ge₂₈Te₇₂", "family": "selector and phase-change alloys", "design": {"base": "Te", "second": "Ge", "second_percent": 28, "third": null, "third_percent": 0, "fourth": null, "fourth_percent": 0}, "nominal_atomic_percent": {"Ge": 28.0, "Te": 72.0}, "method": "One cell of this glass, which learned potentials quenched from the melt and DFT then relaxed. One cell's values scatter about the glass's. The melts were cooled under a load, which was chosen to bring six trial glasses near their measured densities. So fast a quench leaves more disorder than a real glass has, and the composition may really crystallise or unmix. VASP then calculated the cells in r²SCAN+rVV10 at one k-point, without spin. A cell counts as relaxed if no force is over 0.15 eV/Å. A learned potential proposes how the ions follow a strain or a field, and directions in which it slides are pinned. That can leave one cell's modulus a fifth too high. The moduli are Voigt's averages, an upper bound. Neighbours are counted within 0.4 Å of the sum of their covalent radii but not across four-membered rings, and their means are over the atoms. The mean bond length averages each kind of bond's median. The formation energy is from the elements' crystals and molecules, whose runs had their own cutoff and k-meshes, with no correction. The electrons' responses are plain r²SCAN's. The spectrum is of independent electrons on a finer mesh, with the empty bands raised by HSE06's shift. Tauc's line is fitted where α is 100,000 to 400,000 per cm. The index is at 1550 nm, from that spectrum alone. The index leaves out the defects' absorption, below the Tauc gap or under 0.25 eV in r²SCAN. A nearly gapless cell's index can be a fifth from the others'.", "check_against_measurements": {"summary": "Against measurements on chalcogenide films and glasses, this method's mean error, and its root-mean-square error in a change, were: density 3% low and 4% (32 cases, and 1 with no value); Young's modulus 14% low and 20% (32 cases); index 7% high and 11% (18 cases); dielectric constant κ 4% high and 24% (8 cases, and 2 with no value); Tauc gap 22% low and 29% (27 cases). Over amorphous materials of all sorts, they were 1% high and 2% for 50 bond lengths, and 1% high and 13% for 53 coordination numbers. Between like materials the Tauc gap did no better than predicting no change. There were too few cases to judge dielectric constant κ. No formation energy or thermal conductivity was compared.", "properties": {"density": {"bar": "met", "least_change_taken_as_resolved": "10%"}, "Young's modulus": {"bar": "missed, with an error in a change of 20%, against a bar of 13% and 44% for predicting no change", "least_change_taken_as_resolved": "22%"}, "refractive index": {"bar": "missed, with an error in a change of 11%, against a bar of 3.5% and 22% for predicting no change", "least_change_taken_as_resolved": "13%"}, "mean bond length": {"bar": "missed, with an error in a change of 2.7% among films, against a bar of 2% and 22% for predicting no change", "least_change_taken_as_resolved": "4%"}, "mean coordination number": {"bar": "missed, with an error in a change of 13% (15% among films), against a bar of 10% and 69% for predicting no change", "least_change_taken_as_resolved": "17%"}}, "failed": {"Tauc gap, between like materials": "an error in a change of 29%, against a bar of 9% and 24% for predicting no change"}}, "atoms_in_the_cell": {"Ge": 28, "Te": 72}, "density_g_per_cm3": 5.503, "youngs_modulus_gpa": 22.106, "mean_coordination": 2.72, "mean_bond_length_angstrom": 2.721, "formation_energy_ev_per_atom": 0.065, "static_dielectric_constant": 28.373, "refractive_index": 4.652, "tauc_gap_ev": 0.648, "bulk_modulus_gpa": 16.78, "shear_modulus_gpa": 8.632, "electronic_dielectric_constant": 18.833, "hse06_gap_between_levels_at_gamma_ev": 0.755, "failures": [], "structure_from_the_learned_potential": {"cubic_cell_side_angstrom": 14.855, "positions_angstrom": {"Ge": [[3.72, 7.123, 0.667], [12.116, 11.817, 1.576], [14.846, 14.679, 5.617], [12.197, 0.949, 8.151], [7.265, 12.847, 1.411], [3.575, 2.333, 10.127], [8.836, 11.74, 13.11], [9.245, 2.858, 1.398], [0.551, 14.479, 12.419], [13.666, 11.222, 5.229], [1.142, 12.684, 1.988], [14.708, 1.674, 0.517], [10.184, 8.284, 9.07], [0.093, 9.0, 1.558], [8.982, 11.508, 4.835], [2.712, 13.667, 9.907], [12.841, 4.89, 0.898], [11.054, 7.939, 11.394], [4.555, 10.488, 2.981], [7.095, 8.894, 6.98], [0.76, 6.067, 13.713], [0.309, 4.962, 2.199], [8.746, 5.266, 11.144], [6.243, 4.067, 0.08], [3.305, 4.69, 4.749], [5.893, 12.324, 10.896], [4.62, 5.463, 11.932], [5.32, 3.029, 7.228]], "Te": [[3.231, 9.254, 6.018], [8.426, 2.402, 8.071], [2.226, 6.303, 11.357], [1.876, 0.289, 14.577], [6.339, 5.533, 9.989], [14.171, 3.562, 13.623], [9.018, 7.323, 12.886], [13.888, 4.326, 9.391], [10.204, 12.083, 10.897], [4.743, 14.628, 7.651], [7.921, 13.226, 9.417], [11.137, 2.152, 3.024], [4.887, 13.818, 1.929], [6.524, 10.556, 12.658], [4.899, 7.714, 2.836], [10.642, 11.888, 6.859], [12.329, 9.654, 3.333], [1.305, 6.313, 4.21], [13.025, 6.215, 11.822], [1.068, 1.257, 10.416], [3.464, 11.698, 0.668], [9.418, 9.691, 2.971], [6.768, 0.956, 9.985], [0.65, 9.587, 9.446], [12.783, 14.511, 12.63], [5.618, 5.521, 5.817], [10.563, 10.212, 14.552], [0.757, 7.845, 7.223], [12.022, 9.436, 7.609], [9.415, 6.026, 7.954], [11.673, 6.271, 3.863], [7.952, 9.599, 9.312], [3.214, 9.164, 10.413], [0.612, 13.002, 7.553], [10.44, 3.147, 13.97], [7.057, 1.518, 1.178], [12.642, 0.054, 0.518], [3.209, 12.916, 5.898], [6.45, 2.381, 4.819], [0.242, 2.435, 2.965], [8.873, 7.544, 5.632], [13.104, 6.491, 7.61], [1.385, 12.139, 11.737], [7.899, 3.317, 12.844], [12.209, 10.183, 12.187], [9.947, 0.427, 6.858], [1.166, 10.57, 3.779], [2.527, 4.764, 0.62], [14.365, 11.287, 0.196], [8.363, 14.04, 14.197], [10.17, 6.588, 1.35], [2.246, 0.09, 4.248], [4.193, 3.039, 12.703], [7.979, 5.047, 2.162], [13.098, 13.606, 4.013], [2.089, 8.822, 14.485], [2.629, 2.864, 6.508], [10.565, 3.996, 4.968], [13.976, 2.059, 6.616], [4.395, 11.32, 9.0], [4.753, 7.617, 7.615], [8.887, 13.697, 3.338], [6.509, 11.069, 5.647], [4.664, 14.368, 11.887], [11.606, 2.841, 9.886], [13.04, 7.365, 14.625], [6.85, 10.249, 1.471], [2.491, 4.561, 8.856], [13.054, 13.551, 9.166], [5.698, 6.912, 13.825], [4.46, 3.271, 2.858], [6.661, 14.454, 5.537]]}}, "structure_relaxed_by_dft": {"cubic_cell_side_angstrom": 15.017, "positions_angstrom": {"Ge": [[3.784, 7.163, 0.654], [12.302, 11.938, 1.637], [14.911, 14.872, 5.712], [12.252, 1.147, 8.289], [7.292, 12.97, 1.482], [3.583, 2.412, 10.159], [8.89, 11.923, 13.3], [9.282, 2.827, 1.347], [0.587, 14.615, 12.587], [13.84, 11.363, 5.218], [1.226, 12.754, 1.971], [14.903, 1.594, 0.558], [10.258, 8.456, 9.251], [0.141, 9.085, 1.72], [8.992, 11.463, 4.783], [2.777, 13.915, 10.087], [13.082, 4.868, 1.025], [11.239, 7.882, 11.53], [4.668, 10.563, 2.997], [7.144, 9.018, 7.018], [0.778, 5.928, 13.812], [0.417, 4.889, 2.207], [8.938, 5.413, 11.306], [6.364, 4.141, 0.007], [3.275, 4.702, 4.864], [5.898, 12.463, 11.068], [4.801, 5.554, 12.008], [5.419, 2.997, 7.234]], "Te": [[3.238, 9.309, 6.064], [8.463, 2.61, 8.455], [2.387, 6.402, 11.516], [1.937, 0.218, 14.745], [6.55, 5.67, 10.06], [14.383, 3.495, 13.829], [9.036, 7.524, 13.013], [14.17, 4.482, 9.606], [10.286, 12.377, 11.106], [4.816, 14.854, 7.806], [7.956, 13.481, 9.66], [11.157, 2.122, 3.029], [4.884, 13.777, 2.084], [6.637, 10.608, 12.707], [4.915, 7.745, 2.853], [10.727, 11.942, 6.74], [12.437, 9.802, 3.348], [1.24, 6.26, 4.285], [13.609, 6.282, 12.114], [1.079, 1.209, 10.545], [3.526, 11.604, 0.672], [9.423, 9.715, 2.842], [6.798, 1.0, 10.258], [0.814, 9.732, 9.503], [12.986, 14.705, 12.836], [5.603, 5.565, 5.808], [10.709, 10.406, 14.663], [0.749, 7.945, 7.32], [12.024, 9.617, 7.656], [9.56, 6.196, 8.021], [11.79, 6.32, 3.511], [7.984, 9.767, 9.348], [3.345, 9.236, 10.474], [0.525, 13.215, 7.658], [10.506, 2.984, 14.059], [7.03, 1.551, 1.11], [12.874, 14.919, 0.573], [3.211, 13.157, 6.054], [6.545, 2.338, 4.838], [0.196, 2.364, 3.027], [8.905, 7.595, 5.706], [13.284, 6.591, 7.892], [1.42, 12.295, 11.832], [8.013, 3.404, 12.895], [12.231, 10.316, 12.286], [9.931, 0.701, 7.121], [1.233, 10.76, 3.886], [2.679, 4.696, 0.735], [14.563, 11.322, 0.257], [8.308, 14.211, 14.403], [10.296, 6.659, 0.93], [2.188, 0.132, 4.394], [4.27, 3.103, 12.71], [8.102, 5.126, 1.984], [13.173, 13.778, 4.087], [2.095, 8.872, 14.679], [2.622, 2.903, 6.635], [10.579, 4.163, 4.753], [13.931, 2.128, 6.578], [4.5, 11.466, 9.09], [4.805, 7.686, 7.641], [8.956, 13.734, 3.414], [6.484, 11.128, 5.594], [4.703, 14.51, 12.122], [11.919, 2.952, 10.207], [13.249, 7.374, 14.931], [6.945, 10.343, 1.396], [2.531, 4.695, 8.964], [12.991, 13.754, 8.979], [5.819, 6.977, 13.985], [4.385, 3.403, 2.866], [6.736, 14.681, 5.696]]}}, "run_times": ["melt and quench on a learned NEP in LAMMPS, and an anneal on PET-MAD-S 1.6, 6 runs (100 atoms): 1,049 to 1,084 s each on 4 vCPUs (AMD EPYC).", "r²SCAN+rVV10 relaxation in VASP, 6 runs (100 atoms): 539 to 1,842 s each on 16 vCPUs (AMD EPYC, Intel Xeon).", "r²SCAN response to a field in VASP, 3 runs (100 atoms): 1,790 to 3,876 s each on 16 vCPUs (AMD EPYC, Intel Xeon).", "r²SCAN+rVV10 force constants in VASP, 3 runs (100 atoms): 536 to 928 s each on 16 vCPUs (AMD EPYC).", "r²SCAN+rVV10 elastic constants in VASP, 6 runs (100 atoms): 1,263 to 1,874 s each on 16 vCPUs (AMD EPYC, Intel Xeon).", "HSE06 levels in VASP, 4 runs (100 atoms): 171 to 258 s each on 16 vCPUs (Intel Xeon).", "r²SCAN optical spectrum in VASP, 4 runs (100 atoms): 585 to 1,044 s each on 16 vCPUs (AMD EPYC, Intel Xeon).", "r²SCAN response to a field in VASP, with no result: 316 s on 16 vCPUs (AMD EPYC)."]}